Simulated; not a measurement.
{"formula": "ZnGa2S4", "space_group": "P-42m", "property": "elastic stiffness", "method": {"name": "r²SCAN, from the stresses under strains of about 1% with the atoms relaxed, at 0 K", "program": "dft", "known_error": "In our tests of r²SCAN on semiconductors and insulators without moments, the bulk modulus was typically 6% from the measured one (167 crystals), and the shear modulus 4%, mostly too high (57)."}, "notes": ["The constants are the independent ones, in Voigt's notation, with x along a and y in the plane of a and b.", "The first three moduli are a polycrystal's, as Hill's means of Reuss's and Voigt's bounds, and they give the sound speeds and the Debye temperature. The hydrostatic bulk modulus is a single crystal's, in the limit of zero pressure. The minimum conductivity is Cahill's estimate of what vibrations alone would carry in the same solid fully disordered, at high temperature, and isn't the crystal's.", "An elastically stable crystal can still have unstable vibrations.", "The remaining notes are on the crystal's structure and ground state.", "A real form can lie above another if it is made at high pressure or temperature. DFT can also misrank two forms, as r²SCAN puts rutile above anatase, and hcp Co above bcc.", "The gap in r²SCAN is typically 20 to 30% too narrow, by our tests."], "caution": "The crystal's structure or ground state is in some doubt; see the notes after the results.", "values": {"bulk_modulus_GPa": 58.3, "shear_modulus_GPa": 34.9, "young_modulus_GPa": 87.2, "poisson_ratio": 0.25, "elastically_stable": true, "elastic_constants_GPa": {"C11": 89.1, "C12": 53.3, "C13": 39.8, "C33": 83.3, "C44": 44.7, "C66": 58.1}, "density_g_per_cm3": 3.81, "hydrostatic_bulk_modulus_GPa": 58.0, "bulk_modulus_bounds_GPa": [58.0, 58.6], "shear_modulus_bounds_GPa": [31.6, 38.1], "universal_anisotropy_index": 1.0, "bulk_over_shear_modulus": 1.67, "young_moduli_along_x_y_z_GPa": [53.3, 53.3, 61.1], "linear_compressibilities_along_x_y_z_per_TPa": [5.0, 5.0, 7.22], "longitudinal_sound_speed_km_per_s": 5.24, "transverse_sound_speed_km_per_s": 3.02, "mean_sound_speed_km_per_s": 3.36, "debye_temperature_K": 364, "minimum_lattice_thermal_conductivity_W_per_m_K": 0.83}, "measured": ["Measured on ZnGa2S4 (thiogallate, I-4): density 3.8 g/cm³.", "Measured on ZnGa2S4 (I-4): density 3.7 g/cm³.", "Measured on ZnGa2S4 (defect chalcopyrite, I-4): density 3.8 g/cm³ (structure uncertain)."], "structure": {"cell": {"a": 5.191, "c": 5.387}, "sites": [["Zn", "1a", 0, 0, 0], ["Ga", "2f", 0.5, 0, 0.5], ["S", "4n", 0.2621, 0.2621, 0.2453]], "relaxed_in": "r²SCAN", "starting_structure": "a calculated one from the Materials Project"}, "ground_state": {"method": "r²SCAN", "program": "dft", "energy_above_hull_meV_per_atom": 9, "magnetic_order": "none"}, "notes_on_the_results": {"notes": ["The remaining notes are on the crystal's structure and ground state.", "The crystal lies 9 meV per atom above another structure of this formula, one from the Materials Project in space group I-4."]}, "run_times": {"this_property": ["r²SCAN relaxation in a fixed cell for the elastic constants, 4 runs (7 atoms, 128 k-points): from 18 s (4 steps) to 23 s (5 steps) on 4 vCPUs (AMD EPYC), summing to 81 s."]}}